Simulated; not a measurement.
{"fragment": "AlI2", "formula": "AlI2", "face": "RhAl(110)", "about": "Part of a network of reactions for the thermal atomic layer deposition of RhAl on itself. The slab was cut from the crystal at rev-vdW-DF2's lattice (a = 2.990 Å), and is 6.4 Å thick, with its lowest 50% of atoms held and Al and Rh outermost. In rev-vdW-DF2 it had the lowest surface energy of 8 endings of 5 low-index faces that aren't polar, each in its smallest cell, at chemical potentials midway between those of the film's equilibria with its two neighbouring solids. In rev-vdW-DF2's tests of this slab with Cl, CO and an adatom, a finer k-mesh than the energies' moved an energy of adsorption by up to 0.04 eV (2.3%), a wider cell (where the site was the same) by 0.009 eV (0.5%), and more held layers by 0.06 eV (3.7%), where the percentages are of those energies' mean size.", "method": "Plane-wave PAW DFT. rev-vdW-DF2 made the structures and vibrations, from starts that learned potentials proposed, and r²SCAN+rVV10, optB88-vdW and RPBE are single points on those structures. optB88-vdW is close kin to rev-vdW-DF2, so their agreement shows little, and RPBE has no dispersion, so it binds large fragments too weakly. A star marks what is adsorbed. Each fragment is alone in its cell on a clean face, where a film that grows is crowded and rough. Energies are electronic, with no zero-point energy unless they say so. The slab is Al32Rh32, with its lowest 32 atoms held, in a cell of 1.01 nm² by 25 Å, with a dipole correction. Its k-mesh is 2×2 shifted for structures and 3×3 for energies, which are extrapolated from a Gaussian smearing of 0.2 eV. Each energy had a search for lower electronic states. rev-vdW-DF2's also tested for a magnet, and the other methods have spin only where it found one. Free molecules and solids were relaxed in rev-vdW-DF2 too, in cells and meshes of their own, and each method has one cutoff for them and the slab. Atoms count as bonded within 1.22 times the sum of their covalent radii plus 0.1 Å, and hollows of different stacking aren't told apart. Wavenumbers are with the slab held still, so by the reduced mass the stretch of a bond to one of its atoms is too low, by up to about half where that atom is much the lighter.", "search": "The learned potential PET-MAD relaxed 112 starts, which were made by docking it at random sites. It then tried 64 changes to the lowest. Another learned potential relaxed 144 more starts. DFT relaxed 4 of the proposed structures.", "known_errors": ["Against 9 binding energies of H, O and small molecules on Ru, Rh and Ir, derived from measurements, the mean absolute error was 0.33 eV (29% of the mean size) in rev-vdW-DF2, 0.49 (43%) in r²SCAN+rVV10, 0.33 (29%) in optB88-vdW and 0.29 (25%) in RPBE. In rev-vdW-DF2, all of them were too strong. RPBE's error is mostly that of NH₃ and two alkanes, which it binds too weakly or not at all. In rev-vdW-DF2, 7 differences between them of over 0.2 eV (0.61 on average) were 25% off, and 100% had the right sign. So rev-vdW-DF2 missed our pass mark (0.2 eV and 25%, with differences under 50% off and 85% right in sign). Trends between faces are barely tested. No measured case had a halogen, a precursor or a large ligand, or was on Mo or a compound.", "In all 26 whole reactions that were checked against tabulated enthalpies (of metal halides, carbonyls and RuO₄), all four methods put the way from the gaseous precursor to the film too far uphill, by a mean 1.6 to 1.9 eV a molecule (47% to 57% of the mean size). Their spread doesn't show this error, and how it's shared among the steps is unknown.", "A random 75 early fragments were searched again, about three times as hard and from another seed. In rev-vdW-DF2 that found a state over 0.1 eV lower (3% of a mean formation energy) in 6 of them, by at most 0.8 eV. The larger ones among them had had about 50 to 65 starts on PET-MAD, where later ones have 112."], "first_starts_that_became_something_else_on_PET-MAD": {"AlI* + I*": 91, "Al* + 2 I*": 12}, "formation_energy_eV": {"reaction": "Al(solid) + 2 HI(g) → AlI2* + H2(g)", "rev-vdW-DF2": -4.06, "r²SCAN+rVV10": -4.31, "optB88-vdW": -4.2, "RPBE": -3.27, "range": "1.04 eV, 26% of their mean size (0.25 eV without RPBE)", "signs": "agree"}, "in_rev-vdW-DF2": {"bonded": "Al to 2 Al and 1 Rh; I to 1 Rh", "bonds_to_the_slab_Å": {"Al1–Rh(s)": [2.34], "Al1–Al(s)": [3.06, 3.09], "I3–Rh(s)": [2.76]}, "own_bonds_Å": {"Al1–I2": 2.5, "Al1–I3": 2.83}, "bader_charge_e": 0.53, "bader_charges_e": {"Al1": 1.68, "I2": -0.69, "I3": -0.45}, "work_function_eV": {"clean": 5.05, "with_it": 5.04}, "d_band_centre_of_the_bonded_atoms_when_clean_eV": -1.61, "largest_move_of_a_slab_atom_Å": 0.12, "wavenumbers_cm-1": "3 22 28 62 93 95 102 201 431", "poses_and_their_eV_above_it_on_the_structures_mesh": [["Al to 2 Al and 1 Rh; I to 1 Rh", 0.0], ["Al to 1 Rh; I to 1 Rh", 0.12]], "structure_Å": "Al1 0.00 0.00 2.11; I2 0.72 -0.54 4.44; I3 -2.27 1.64 2.52; Al(s) -0.31 2.13 -0.11; Al(s) -2.07 -0.35 -0.11; Rh(s) 0.53 -0.32 -0.14; Rh(s) -2.94 2.13 -0.11"}, "doubts": ["Some of these results are doubtful; see the notes after them."], "notes_on_the_results": {"doubts": ["It has a pose 0.26 eV lower in rev-vdW-DF2 that counts as broken, though its Al–I distance is only 3.53 Å, so its energy depends on where a bond is taken to end.", "In DFT 2 of its 4 starts didn't stay whole, and the lowest of those became AlI* + I*, so this minimum may be a high and short-lived one, whose energy is no guide to how strongly the face binds it."]}, "run_times": ["a search for a fragment's poses with the learned potential PET-MAD (67 atoms): 261 s on 16 vCPUs (Intel Xeon).", "relaxations with a learned potential, and not DFT (67 atoms): 20 s on one shared H100.", "rev-vdW-DF2 relaxation of a slab, 5 runs (64 to 67 atoms): 21 to 225 s each on 16 vCPUs (AMD EPYC, Intel Xeon).", "rev-vdW-DF2 single point on a slab, with a search for lower electronic states, 3 runs (64 to 67 atoms): 12 to 158 s each on 16 vCPUs (AMD EPYC).", "r²SCAN+rVV10 single point on a slab, with a search for lower electronic states, 2 runs (64 to 67 atoms): 72 to 120 s each on 16 vCPUs (AMD EPYC, Intel Xeon).", "optB88-vdW single point on a slab, with a search for lower electronic states, 2 runs (64 to 67 atoms): 21 to 78 s each on 16 vCPUs (AMD EPYC, Intel Xeon).", "RPBE single point on a slab, with a search for lower electronic states, 2 runs (64 to 67 atoms): 18 to 30 s each on 16 vCPUs (AMD EPYC, Intel Xeon).", "rev-vdW-DF2 force constants of an adsorbate by finite differences in the DFT code (67 atoms): 146 s on 16 vCPUs (AMD EPYC)."]}